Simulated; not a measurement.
{"title": "On bare rutile TiO₂(110), Hacnac hands one acnac to one Ti atom, while the rest of it bonds to an O atom", "sort": "barrier of a ligand's transfer to an oxide", "process": "A model of a step in thermal atomic layer etching. Materials and reagents are varied systematically, so this pair needn't be a known or workable etch.", "equation": "O* + Hacnac → O–H* + acnac*", "notation": "A star marks what is bound to the surface. Each gas is the one written molecule, though some would condense or form dimers, as those of Al and Ga do strongly. acnac is 4-iminopent-2-en-2-olate.", "surface": "bare rutile TiO₂(110). The reacting atom is one of the top Ti atoms, chosen for its low coordination. It starts with 5 O as neighbours. Only paths that hand the ligand to that atom were searched.", "series": [{"series": "On oxides, Hacnac hands one acnac to a metal atom, while the rest of it bonds to an O atom", "what_changes": "the surface", "here": "bare rutile TiO₂(110)"}, {"series": "On the (110) face of a rutile dioxide, Hacnac hands one acnac to a metal atom, while the rest of it bonds to an O atom", "what_changes": "the compound", "here": "TiO₂"}, {"series": "On bare rutile TiO₂(110), HL hands one L to one Ti atom, while the rest of it bonds to an O atom", "what_changes": "the ligand L", "here": "acnac"}], "method": {"slab": "The slab was cut from the bulk crystal, with 3 trilayers, of which the lowest is held. Its back has split water, which stands in for the crystal below. For this record DFT relaxed all but the 54 held atoms of the slab's 126 (Ti₃₆H₁₂O₇₈), in a periodic cell of 10.97 by 10.97 Å at 72° (1.15 nm²) that is 27.5 Å high.", "dft": "Plane-wave PAW DFT, with a cutoff of 540 eV (around which the plane waves fade out), the Γ point alone, Gaussian smearing of 0.02 eV and a dipole correction. Each gas is one molecule in a box, at the same cutoff. Structures were converged on r²SCAN+rVV10's own forces, to 0.03 eV/Å unless a doubt says otherwise, by our optimiser, in which a learned potential only chooses the next point. Each energy is then a single point with a search for lower electronic states, magnetic ones included. The values in HSE06-D3(BJ), rev-vdW-DF2, RPBE and ωB97M-V are such single points on r²SCAN+rVV10's structures, and not those methods' own minima or saddles. RPBE has no dispersion term, so can put a state that dispersion binds, as it does a large adsorbed molecule, far too high.", "search": "Paths were searched with the potential PET-MAD (PET-MAD-S 1.6, learned from r²SCAN without spin), with D3(BJ) added. From 16 choices of reacting atoms it relaxed 209 poses with the bonds half made, tried to climb from 32 of them to saddles, and drove the bonds from 20 other starts, and found 41 paths, repeats included. The choices were of these sorts: H goes to a bridging O that isn't bonded to that Ti atom; H goes to a bridging O of the same Ti atom. 5 of the lowest paths were then tried in DFT. The record gives one that runs downhill from the gas if there is one, and otherwise the lowest, preferring those without side reactions. Each saddle has a negative curvature in DFT, and was followed down on both sides. A lower path, or another reaction altogether, may exist. Any barrier between the gas and the path's start wasn't searched for in DFT.", "zero_point_terms": "They are harmonic, from the vibrations of 15 atoms at and around the reacting bonds, with all the others held. None is given for a value whose free molecule isn't wholly among those atoms.", "warnings": "The optimiser's points go through the program's interface for dynamics, which can warn of a trajectory's energy whenever the search jumps to an unrelated structure. A real change of electronic state at a given structure shows against its single point, and is then listed as a doubt."}, "known_errors": ["This sort of step hasn't been checked against measurements on surfaces.", "A search with twice the effort and another seed led DFT to a highest saddle or a product over 0.1 eV lower in 8 of 28 repeated cases (by up to 1.19 eV), and to another sort of outcome in 3. On bare oxides alone, it found a lower one in 4 of 7. A finer k-mesh changed 14 cases' energies by 0.003 eV on average (0.4% of their mean size), and by at most 0.01.", "Molecules and crystals passed our check of the changes between like cases, against measured or tabulated enthalpies, which include the vibrations that these energies lack. r²SCAN+rVV10's mean errors, with their shares of the enthalpies' mean size, were 0.17 eV (5%) for 19 sublimations of halides, 0.10 eV (9%) for 13 gaseous dimers and adducts, 0.31 eV (33%) for 9 gas reactions that each exchange two to four F for Cl (half of it from InF₃ alone) and 0.33 eV (35%) for 4 reactions that form gaseous acetylacetonates. In the first two groups its values mostly lie above the enthalpies. On r²SCAN+rVV10's structures the four shares were 4, 8, 50 and 52% in HSE06-D3(BJ); 11, 10, 39 and 46% in rev-vdW-DF2; 43, 42, 41 and 53% in RPBE; 4, 5, 35 and 24% in ωB97M-V.", "Energies are electronic ones, extrapolated to no smearing, with no zero-point, thermal or entropy terms and no spin–orbit coupling. They hold for this slab and coverage, and the slab's size wasn't varied for this case."], "doubts": ["Some of these results are doubtful; see the notes after them."], "reacting_bonds": {"site_and_mechanism": "H goes to a bridging O that isn't bonded to that Ti atom", "bonds_to_form": ["O128–Ti98", "H127–O124"], "bonds_to_break": ["H127–N134"]}, "outcome": "One saddle was found on the path.", "values": [{"quantity": "barrier", "definition": "The energy of the saddle less that of the path's start.", "eV": {"r²SCAN+rVV10": 0.63, "HSE06-D3(BJ)": 0.65, "rev-vdW-DF2": 0.6, "RPBE": 0.68, "ωB97M-V": 0.82}, "agreement": "The slab's 4 methods with dispersion span 0.22 eV, or 35% of r²SCAN+rVV10's value.", "zero_point_term_to_add_eV": {"r²SCAN+rVV10": -0.14}}, {"quantity": "saddle's energy from the gas", "definition": "The energy of the saddle less that of the reactants apart. It's negative where the saddle lies below the gas's level.", "eV": {"r²SCAN+rVV10": -1.49, "HSE06-D3(BJ)": -1.49, "rev-vdW-DF2": -1.19, "RPBE": 0.57, "ωB97M-V": -1.37}, "agreement": "The slab's 4 methods with dispersion agree on the sign, and span 0.30 eV, or 20% of r²SCAN+rVV10's value. RPBE, without dispersion, has the opposite sign to r²SCAN+rVV10."}, {"quantity": "reverse barrier", "definition": "The energy of the saddle less that of the path's end.", "eV": {"r²SCAN+rVV10": 0.31, "HSE06-D3(BJ)": 0.39, "rev-vdW-DF2": 0.23, "RPBE": 0.26, "ωB97M-V": 0.52}, "agreement": "The slab's 4 methods with dispersion span 0.29 eV, or 94% of r²SCAN+rVV10's value.", "zero_point_term_to_add_eV": {"r²SCAN+rVV10": -0.11}}, {"quantity": "adsorption energy", "definition": "The energy of the path's start less that of the reactants apart. It's negative where the gas binds, before it reacts. Only places near the reacting sites were searched.", "eV": {"r²SCAN+rVV10": -2.12, "HSE06-D3(BJ)": -2.13, "rev-vdW-DF2": -1.78, "RPBE": -0.11, "ωB97M-V": -2.19}, "agreement": "The slab's 4 methods with dispersion agree on the sign, and span 0.41 eV, or 19% of r²SCAN+rVV10's value. RPBE, without dispersion, has the same sign as r²SCAN+rVV10."}, {"quantity": "reaction energy", "definition": "The energy of the path's end less that of the reactants apart. It's negative where the step releases energy. The product is the minimum in which this path ends, and may not be the lowest.", "eV": {"r²SCAN+rVV10": -1.8, "HSE06-D3(BJ)": -1.87, "rev-vdW-DF2": -1.42, "RPBE": 0.31, "ωB97M-V": -1.9}, "agreement": "The slab's 4 methods with dispersion agree on the sign, and span 0.48 eV, or 27% of r²SCAN+rVV10's value. RPBE, without dispersion, has the opposite sign to r²SCAN+rVV10."}, {"quantity": "reaction energy once the surface has settled", "definition": "The same equation's energy, with the surface after in the lowest form that a separate search found for the ligand on that atom. It was relaxed by DFT, at a cutoff of 570 eV throughout, and no path to it was calculated. This record's doubts don't cover that form. The surface's own O may have changed sites or bonds in it.", "eV": {"r²SCAN+rVV10": -1.88, "rev-vdW-DF2": -1.52, "RPBE": 0.08, "HSE06-D3(BJ)": -1.96, "ωB97M-V": -2.0}, "agreement": "The slab's 4 methods with dispersion agree on the sign, and span 0.48 eV, or 26% of r²SCAN+rVV10's value. RPBE, without dispersion, has the opposite sign to r²SCAN+rVV10."}], "rate_constants": {"about": "log₁₀ of rates in s⁻¹ over one saddle at one site, by harmonic transition-state theory. Each takes its method's energies, and r²SCAN+rVV10's quantum vibrations of the atoms that the zero-point terms cover, with those under 50 cm⁻¹ raised to that. The spread is that of the methods with dispersion. It isn't the whole error, since tunnelling, other paths, anharmonic motion and the other atoms' entropy are left out. None is given where a barrier is too low for the theory, or from a molecule that the method binds by under 3kT. They haven't been checked against measurements, and aren't rates of growth or etching.", "tables": [{"of": "From the path's start over the saddle. The molecule can desorb instead, so this doesn't rank gases by how readily they react.", "rates": [{"celsius": 150, "log10_per_second": {"r²SCAN+rVV10": 6.8, "HSE06-D3(BJ)": 6.7, "rev-vdW-DF2": 7.2, "RPBE": null, "ωB97M-V": 4.6}, "spread_in_decades": 2.6}, {"celsius": 250, "log10_per_second": {"r²SCAN+rVV10": 7.9, "HSE06-D3(BJ)": 7.8, "rev-vdW-DF2": 8.3, "RPBE": null, "ωB97M-V": 6.2}, "spread_in_decades": 2.1}, {"celsius": 350, "log10_per_second": {"r²SCAN+rVV10": 8.7, "HSE06-D3(BJ)": 8.6, "rev-vdW-DF2": 9.0, "RPBE": null, "ωB97M-V": 7.2}, "spread_in_decades": 1.8}]}, {"of": "Backwards from the path's end over the saddle.", "rates": [{"celsius": 150, "log10_per_second": {"r²SCAN+rVV10": 10.3, "HSE06-D3(BJ)": 9.4, "rev-vdW-DF2": 11.3, "RPBE": 10.9, "ωB97M-V": 7.8}, "spread_in_decades": 3.5}, {"celsius": 250, "log10_per_second": {"r²SCAN+rVV10": 10.8, "HSE06-D3(BJ)": 10.1, "rev-vdW-DF2": 11.6, "RPBE": 11.3, "ωB97M-V": 8.8}, "spread_in_decades": 2.8}, {"celsius": 350, "log10_per_second": {"r²SCAN+rVV10": 11.1, "HSE06-D3(BJ)": 10.5, "rev-vdW-DF2": 11.8, "RPBE": 11.5, "ωB97M-V": 9.4}, "spread_in_decades": 2.4}]}]}, "states": {"about": "All of these are r²SCAN+rVV10's, unless a key names another method. An atom's number is its place in the cell, and a bonded neighbour is any atom within about 1.3 times the sum of the covalent radii, which at a saddle can be a mere contact. Energies count from the surface before the step, with any arriving gas far away. An imaginary wavenumber is from DFT's curvature along a direction that the optimiser's model gave, so its size is a lower limit. Stiff vibrations are the harmonic ones above 1300 cm⁻¹, of the atoms around the reacting bonds alone. A slab's gap and edges are those of the whole thin slab at its k-points, surface states and underside included, so they aren't the material's own. Where a molecule has no bound empty level, its LUMO is a state of its box. The dipole is the whole cell's, and is positive where its positive end is on top.", "in_order": [{"state": "the surface before the step", "is": "a minimum", "bonded_neighbours_Å": {"Ti98": "O86 1.79, O110 1.94, O109 1.94, O119 1.94, O118 1.94", "O124": "Ti106 1.82, Ti105 1.82"}, "bader_charges_e": {"Ti98": 2.33, "O124": -1.04}, "gap_eV": {"r²SCAN+rVV10": 2.27, "HSE06-D3(BJ)": 3.43}, "band_edges_from_the_vacuum_eV": {"r²SCAN+rVV10": {"highest_filled": -7.53, "lowest_empty": -5.25}, "HSE06-D3(BJ)": {"highest_filled": -8.27, "lowest_empty": -4.84}}, "dipole_e_Å": -0.51}, {"state": "the arriving gas", "is": "a molecule of C₅H₉NO", "lengths_Å": {"H127–N134": 1.02}, "stiff_vibrations_per_cm": [1363, 1412, 1581, 1624, 3352, 3684], "bonded_neighbours_Å": {"H127": "N134 1.02", "O128": "C129 1.24", "N134": "H142 1.00, H127 1.02, C132 1.34"}, "bader_charges_e": {"H127": 0.51, "O128": -1.21, "N134": -1.27}, "homo_lumo_gap_eV": {"r²SCAN+rVV10": 3.9, "HSE06-D3(BJ)": 4.72}}, {"state": "the path's start", "is": "a minimum", "energy_eV": -2.12, "lengths_Å": {"O128–Ti98": 2.06, "H127–O124": 2.62, "H127–N134": 1.01}, "stiff_vibrations_per_cm": [1322, 1394, 1517, 1602, 3445, 3564], "bonded_neighbours_Å": {"Ti98": "O118 1.91, O119 1.92, O86 1.93, O109 1.99, O110 1.99, O128 2.06", "O124": "Ti105 1.84, Ti106 1.84", "H127": "N134 1.01", "O128": "C129 1.27, Ti98 2.06", "N134": "H127 1.01, H142 1.02, C132 1.37, Ti97 2.48"}, "bader_charges_e": {"Ti98": 2.38, "O124": -1.08, "H127": 0.44, "O128": -1.24, "N134": -1.24, "sum over the atoms from the gas": 0.17}, "gap_eV": {"r²SCAN+rVV10": 2.27, "HSE06-D3(BJ)": 3.43}, "dipole_e_Å": 0.47, "other_bonds_since_the_reactants": "Ti97–N134 formed"}, {"state": "the saddle", "is": "a saddle", "energy_eV": -1.49, "lengths_Å": {"O128–Ti98": 1.98, "H127–O124": 1.21, "H127–N134": 1.29}, "angles_deg": {"N134–H127–O124": 156}, "imaginary_wavenumber_per_cm": 1009, "stiff_vibrations_per_cm": [1366, 1452, 1503, 1642, 3416], "bonded_neighbours_Å": {"Ti98": "O118 1.93, O119 1.95, O109 1.96, O110 1.96, O128 1.98, O86 2.01", "O124": "H127 1.21, Ti105 1.92, Ti106 1.95", "H127": "O124 1.21, N134 1.29", "O128": "C129 1.30, Ti98 1.98", "N134": "H142 1.02, H127 1.29, C132 1.33, Ti97 2.39"}, "bader_charges_e": {"Ti98": 2.38, "O124": -1.19, "H127": 0.59, "O128": -1.23, "N134": -1.33, "sum over the atoms from the gas": 0.13}, "gap_eV": {"r²SCAN+rVV10": 2.1, "HSE06-D3(BJ)": 2.95}, "dipole_e_Å": 0.25, "other_bonds_since_the_reactants": "Ti97–N134 formed"}, {"state": "the path's end", "is": "a minimum", "energy_eV": -1.8, "lengths_Å": {"O128–Ti98": 1.93, "H127–O124": 0.97, "H127–N134": 2.13}, "stiff_vibrations_per_cm": [1321, 1475, 1496, 3419, 3655], "bonded_neighbours_Å": {"Ti98": "O128 1.93, O109 1.94, O118 1.94, O110 1.97, O119 1.97, O86 2.04", "O124": "H127 0.97, Ti105 2.01, Ti106 2.04", "H127": "O124 0.97", "O128": "C129 1.30, Ti98 1.93", "N134": "H142 1.02, C132 1.32, Ti97 2.15"}, "bader_charges_e": {"Ti98": 2.38, "O124": -1.24, "H127": 0.61, "O128": -1.22, "N134": -1.31, "sum over the atoms from the gas": 0.12}, "gap_eV": {"r²SCAN+rVV10": 1.86, "HSE06-D3(BJ)": 2.71}, "dipole_e_Å": 0.19, "other_bonds_since_the_reactants": "Ti97–N134 formed"}]}, "structures": {"about": "Positions in Å of the reacting groups and the atoms that hold them, with the vacuum along +z. The minima and saddles are r²SCAN+rVV10's. The slab is periodic in its plane, so two bonded atoms may be printed a cell apart.", "the path's start": "O86 2.41 1.75 12.88; Ti97 0.00 0.02 14.68; Ti98 2.45 1.67 14.81; Ti105 0.74 -3.50 14.99; Ti106 3.15 -1.79 14.97; O109 0.47 1.84 14.89; O110 2.90 3.61 14.92; O118 1.94 -0.17 14.81; O119 4.37 1.62 14.88; O124 1.90 -2.58 16.07; H127 0.04 -1.15 17.23; O128 2.36 1.67 16.87; C129 1.74 2.33 17.76; C130 2.42 3.50 18.37; C131 0.46 1.93 18.23; C132 -0.18 0.76 17.92; C133 -1.55 0.45 18.42; N134 0.38 -0.20 17.12; H135 2.85 4.13 17.59; H136 1.76 4.09 18.99; H137 3.25 3.12 18.98; H138 -0.06 2.62 18.88; H139 -2.22 0.27 17.58; H140 -1.53 -0.45 19.04; H141 -1.95 1.28 19.01; H142 1.39 -0.15 17.01", "the saddle": "O86 2.40 1.78 12.87; Ti97 0.08 -0.08 14.70; Ti98 2.42 1.73 14.88; Ti105 0.71 -3.58 14.94; Ti106 3.20 -1.77 14.91; O109 0.46 1.80 14.91; O110 2.91 3.63 14.88; O118 2.01 -0.15 14.70; O119 4.36 1.62 14.90; O124 1.82 -2.50 16.08; H127 1.16 -1.66 16.64; O128 2.35 1.75 16.85; C129 1.61 2.16 17.84; C130 2.09 3.39 18.53; C131 0.48 1.48 18.29; C132 0.05 0.23 17.81; C133 -1.27 -0.32 18.24; N134 0.80 -0.46 16.95; H135 2.42 4.13 17.80; H136 1.33 3.82 19.17; H137 2.96 3.12 19.15; H138 -0.11 1.96 19.05; H139 -2.07 0.25 17.76; H140 -1.36 -1.37 17.95; H141 -1.39 -0.22 19.31; H142 1.69 0.02 16.85", "the path's end": "O86 2.41 1.76 12.87; Ti97 0.01 -0.08 14.83; Ti98 2.40 1.73 14.91; Ti105 0.67 -3.61 14.87; Ti106 3.23 -1.70 14.86; O109 0.47 1.84 14.85; O110 2.90 3.63 14.89; O118 1.98 -0.16 14.79; O119 4.37 1.63 14.88; O124 1.88 -2.58 16.11; H127 1.39 -2.03 16.73; O128 2.37 1.75 16.84; C129 1.78 2.25 17.89; C130 2.47 3.42 18.50; C131 0.61 1.74 18.41; C132 -0.13 0.66 17.84; C133 -1.53 0.43 18.29; N134 0.41 -0.14 16.94; H135 2.60 4.21 17.75; H136 1.92 3.82 19.35; H137 3.46 3.11 18.83; H138 0.17 2.27 19.25; H139 -2.14 1.32 18.14; H140 -1.98 -0.41 17.76; H141 -1.52 0.21 19.36; H142 1.40 0.09 16.88"}, "notes_on_the_results": {"doubts": ["Binding on this face swings with the number of layers. On the bare slab, split water is bound about 0.1 eV (8%) more strongly than the mean for six and seven layers, and NH₃ within 2% of it. The slab's highest filled level lies in its lower half, about 0.3 eV inside the upper half's gap."]}, "run_times": ["search for a molecule's low forms with the learned potential OrbMol-v2 (16 atoms): 68 s on 8 vCPUs (Intel Xeon).", "search for the step's paths with the learned potential PET-MAD and D3(BJ) (142 atoms): 2,811 s on 16 vCPUs (Intel Xeon).", "r²SCAN+rVV10 relaxation, with the learned potential PET-MAD choosing the steps, 9 runs (126 to 142 atoms): 57 to 172 s each on 16 vCPUs (AMD EPYC, AMD EPYC 9755, Intel Xeon).", "r²SCAN+rVV10 single point, with a search for lower electronic states, 12 runs (126 to 142 atoms): 87 to 574 s each on 16 vCPUs (AMD EPYC, Intel Xeon, Intel Xeon 6975P-C).", "r²SCAN+rVV10 relaxation of a molecule in the DFT code, with the learned potential PET-MAD choosing the steps (16 atoms): 58 s on 8 vCPUs (AMD EPYC).", "r²SCAN+rVV10 single point of a molecule in the DFT code, with a search for lower electronic states, 2 runs (16 atoms): 53 to 67 s each on 8 vCPUs (AMD EPYC).", "r²SCAN+rVV10 search for saddles and their ends in the DFT code, with the learned potential PET-MAD choosing the steps (142 atoms): 1,212 s on 16 vCPUs (AMD EPYC).", "rev-vdW-DF2 single point of a molecule in the DFT code, with a search for lower electronic states, 2 runs (16 atoms): 33 to 46 s each on 8 vCPUs (AMD EPYC).", "RPBE single point of a molecule in the DFT code, with a search for lower electronic states, 2 runs (16 atoms): 18 to 22 s each on 8 vCPUs (AMD EPYC, Intel Xeon).", "HSE06-D3(BJ) single point of a molecule in the DFT code, with a search for lower electronic states (16 atoms): 154 s on 8 vCPUs (Intel Xeon).", "ωB97M-V single point of a molecule in the DFT code, with a search for lower electronic states (16 atoms): 369 s on 8 vCPUs (Intel Xeon).", "rev-vdW-DF2 single point, with a search for lower electronic states, 3 runs (126 to 142 atoms): 41 to 60 s each on 16 vCPUs (AMD EPYC).", "RPBE single point, with a search for lower electronic states, 3 runs (126 to 142 atoms): 26 to 308 s each on 16 vCPUs (AMD EPYC, Intel Xeon).", "HSE06-D3(BJ) single point, with a search for lower electronic states (126 atoms): 342 s on 16 vCPUs (AMD EPYC).", "ωB97M-V single point, with a search for lower electronic states (126 atoms): 927 s on 16 vCPUs (AMD EPYC).", "rev-vdW-DF2 single points on 3 structures in the DFT code, with a search for lower electronic states (142 atoms): 237 s on 16 vCPUs (Intel Xeon 6975P-C).", "RPBE single points on 3 structures in the DFT code, with a search for lower electronic states (142 atoms): 104 s on 16 vCPUs (AMD EPYC).", "HSE06-D3(BJ) single points on 3 structures in the DFT code, with a search for lower electronic states (142 atoms): 54 s on one H100.", "ωB97M-V single points on 3 structures in the DFT code, with a search for lower electronic states (142 atoms): 140 s on one H100.", "r²SCAN+rVV10 force constants by finite differences in the DFT code, 4 runs (126 to 142 atoms): 330 to 2,064 s each on 16 vCPUs (AMD EPYC, Intel Xeon).", "r²SCAN+rVV10 force constants by finite differences in the DFT code (16 atoms): 285 s on 8 vCPUs (AMD EPYC).", "search for low forms with the learned potential PET-MAD and D3(BJ), 4 runs (129 to 142 atoms): 1,821 to 6,318 s each on 16 vCPUs (AMD EPYC).", "search for low forms with the learned potential PET-MAD and D3(BJ) (126 atoms): 2,694 s on 32 vCPUs (AMD EPYC).", "HSE06-D3(BJ) single point, with a search for lower electronic states (126 atoms): 19 s on one H200.", "ωB97M-V single point, with a search for lower electronic states, 2 runs (126 to 142 atoms): 35 to 41 s each on one H100.", "HSE06-D3(BJ) single point, with a search for lower electronic states (142 atoms): 24 s on one H100.", "r²SCAN+rVV10 relaxation of a molecule in the DFT code, with the learned potential OrbMol-v2 choosing the steps (16 atoms): 30 s on 16 vCPUs (AMD EPYC).", "HSE06-D3(BJ) single point of a molecule in the DFT code, with a search for lower electronic states (16 atoms): 19 s on one H200.", "ωB97M-V single point of a molecule in the DFT code, with a search for lower electronic states (16 atoms): 20 s on one H200."]}